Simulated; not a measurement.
{"material": "amorphous Y₃Al₅O₁₂", "nominal_atomic_percent": {"Al": 25.0, "O": 60.0, "Y": 15.0}, "how_its_cells_were_made": "The learned potential PET-MAD-S 1.6 cooled 6 melts of about 100 atoms (starting temperature 3500 to 4000 K) at 77 to 89 K/ps, with its pressure corrected to DFT's, to 45% of their starting temperature, and then to 300 K in a few ps. VASP, in r²SCAN+rVV10 without spin, then relaxed each glass's atoms and volume at 0 K. Springs kept the hot anions from pairing. So fast a quench leaves more disorder than a real glass has, and the composition may really crystallise or unmix.", "cell": "Number 6 of 6. One cell's values scatter about the glass's.", "atoms_in_the_cell": {"Al": 25, "O": 60, "Y": 15}, "structure": {"method": "A learned potential's quench, last relaxed in r²SCAN+rVV10 by our DFT code.", "cubic_cell_side_angstrom": 10.77, "positions_angstrom": {"Al": [[7.46, 7.55, 1.16], [9.41, 0.56, 8.32], [1.38, 2.92, 3.42], [8.05, 8.18, 4.22], [2.59, 2.58, 0.69], [1.86, 7.73, 7.88], [6.19, 1.93, 0.77], [4.07, 5.87, 8.73], [0.68, 2.2, 9.12], [7.82, 10.7, 10.49], [2.58, 9.57, 4.22], [2.2, 2.39, 6.35], [0.24, 4.81, 0.2], [2.9, 5.21, 1.77], [8.85, 0.39, 4.43], [0.35, 10.63, 6.05], [9.73, 9.48, 1.85], [4.3, 7.24, 0.78], [3.28, 10.34, 7.09], [7.92, 4.51, 0.82], [0.95, 7.34, 1.53], [6.76, 2.73, 3.42], [7.95, 9.4, 7.02], [9.8, 6.68, 6.44], [7.5, 3.1, 8.75]], "O": [[0.95, 9.68, 4.76], [1.99, 4.29, 0.58], [4.19, 4.15, 8.61], [4.82, 6.92, 9.89], [8.78, 2.15, 7.97], [7.7, 1.68, 4.46], [9.65, 4.19, 1.2], [1.05, 8.72, 9.07], [8.08, 1.43, 0.58], [2.15, 1.96, 4.64], [1.4, 2.0, 1.85], [3.29, 10.6, 2.96], [10.03, 1.13, 5.49], [9.54, 0.14, 2.83], [0.63, 6.43, 2.98], [10.42, 3.19, 3.56], [2.41, 4.35, 3.21], [1.77, 0.42, 6.94], [3.14, 7.94, 4.21], [5.29, 3.29, 4.26], [5.89, 1.2, 2.55], [3.3, 8.55, 7.37], [2.37, 6.22, 8.59], [10.14, 4.94, 5.82], [4.6, 5.55, 1.6], [2.43, 4.26, 6.17], [5.79, 7.96, 1.55], [8.52, 7.76, 7.3], [0.62, 9.07, 1.39], [6.33, 2.17, 9.65], [9.86, 10.04, 7.22], [9.74, 6.01, 8.23], [0.14, 3.77, 9.61], [7.97, 10.35, 8.74], [6.12, 10.51, 0.04], [9.03, 9.56, 0.26], [8.12, 9.7, 5.15], [6.2, 9.11, 7.21], [3.92, 10.19, 5.44], [3.72, 9.06, 0.29], [4.3, 2.19, 0.61], [0.0, 6.56, 0.22], [9.23, 7.08, 4.81], [6.48, 7.5, 4.3], [10.56, 0.78, 9.63], [7.65, 7.45, 10.17], [0.85, 2.65, 7.45], [7.73, 4.47, 9.87], [2.6, 6.89, 1.26], [0.84, 7.06, 6.57], [3.96, 2.01, 6.69], [7.74, 5.94, 1.82], [5.24, 6.28, 7.41], [7.71, 4.23, 4.09], [3.83, 10.65, 8.74], [8.47, 8.39, 2.48], [2.18, 1.76, 9.95], [6.84, 3.4, 1.69], [4.38, 5.82, 4.92], [7.06, 4.01, 7.27]], "Y": [[9.56, 5.31, 3.46], [8.89, 3.1, 5.82], [2.12, 6.08, 4.72], [9.74, 7.97, 9.41], [4.88, 7.88, 5.75], [1.93, 10.14, 10.38], [4.29, 2.06, 9.02], [5.9, 5.53, 3.36], [7.3, 6.09, 8.38], [4.8, 4.22, 6.34], [0.82, 4.85, 7.69], [5.01, 10.0, 1.85], [4.24, 1.34, 4.33], [5.29, 9.08, 9.22], [9.9, 2.0, 1.68]]}}, "density": {"method": "The volume that VASP's r²SCAN+rVV10 gave after the learned potential's quench.", "known_error": "It was 4% from the measured density (root mean square) in 45 oxide glasses and dense films.", "g_per_cm3": 3.95}, "thermal_conductivity": {"method": "Calculated by the harmonic theory of Allen and Feldman, in r²SCAN+rVV10 without spin, by our plane-wave PAW DFT code. That relaxed the cell's atoms again at its volume, to 0.003 eV/Å, and found its force constants by perturbation theory, at 500 eV and Γ. They were interpolated to 4×4×4 wavevectors, with the long-ranged forces of the Born charges. A mode's diffusivity sums its couplings to the others by the heat flux, and we gave that sum's delta function a Gaussian's standard deviation of 1.3 meV, which is four spacings of the lower half of the modes. The modes have Bose–Einstein statistics, and the structure is frozen at every temperature. Anharmonicity, the long free paths of sound waves, any electrons' heat and a film's interfaces are left out.", "known_error": "It usually reads low, and it failed its check on films. For about 55 bulk oxide glasses at room temperature, it gave a median 0.8 of the measured value, and 0.65 to 1.1 for eight in ten. About a quarter of those were measured as diffusivities, which we multiplied by our own heat capacities. For 19 oxide and nitride films the median was 0.8 too, but that range was 0.5 to 1.6, and it predicted the changes between one laboratory's films no better than assuming none. In–Zn and In–Ga–Zn oxides read 0.45 to 0.75, and no oxide of Hf or Zr could be checked. Other temperatures are nearly unchecked, and the cold values can be much lower still, as Si₃N₄'s was at 100 K.", "at_300_k_w_per_m_k": 0.992, "along_x_y_and_z_at_300_k_w_per_m_k": [0.991, 1.03, 0.951], "by_temperature_w_per_m_k": {"100 K": 0.459, "150 K": 0.66, "200 K": 0.808, "250 K": 0.914, "300 K": 0.992, "400 K": 1.09, "500 K": 1.15, "600 K": 1.18}}, "dielectric_response": {"method": "Perturbation theory in r²SCAN+rVV10 by our DFT code, on a shifted 2×2×2 mesh, with the ions' part from the harmonic modes at Γ. One soft mode can dominate that part in a cell.", "known_error": "These weren't themselves checked against measurements. In 356 oxide cells both constants were a median 2% above those of a method in VASP, whose static constant erred by about 25% against measured oxides. That one was 1.6 to 1.8 times too high for five of nine films with much La or Zr, and only 0.4 to 0.6 of the four highest measured constants, those of Nb₂O₅, SrTa₂O₆, LaLuO₃ and a bismuth borate.", "electronic_dielectric_constant": 3.21, "static_dielectric_constant": 10.9, "mean_born_charges_e": {"Al": 2.7, "O": -2.03, "Y": 3.61}}, "run_times": ["r²SCAN+rVV10 relaxation, perturbation theory with a field and Allen–Feldman sums in our DFT code (100 atoms): 394 s on 16 vCPUs (AMD EPYC)."]}